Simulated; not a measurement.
{"formula": "Ag5Al2F12", "space_group": "C2/m", "property": "orbital make-up of the electronic states", "method": {"name": "r²SCAN, with Löwdin's projections of the states", "program": "our DFT code", "known_error": "In our tests on 61 crystals, our DFT code and VASP agreed within 0.05 eV on a centre and 1 point on a share nine times in ten, but another choice of orbitals often changes a share by 10 to 60% of itself, and typically moves a centre by 0.1 eV, or by 0.3 for an early metal's d and 0.7 for a metal's p."}, "notes": ["Our DFT code projects the states on free atoms' orbitals, made orthogonal by Löwdin's method, and our own script averages over energy, so counts and shares are approximate.", "A shell's centre is the mean energy of the middle 80% of its filled states, over all its element's atoms, and its marks are the means around their 10% and 90% points. Its count includes its share of the bonds, so a formally empty shell has one too.", "What a shell has below the lowest energy that is counted, as in the 2s bands of N, O and F, is left out, so its count can be short.", "Energies are from the valence-band top, and states are counted down to −12 eV. A shell may have gaps between its marks, so its centre is a mean and needn't be a level. Weight in a distant band can pull a mark far out, and the centre too.", "The shares of the highest filled and the lowest empty state are means over any states that are degenerate with them. Those within 0.3 eV can differ, since a flatter band nearby can outweigh that state.", "The rest of the states lies in shells that aren't named, such as most elements' outer s, or in no orbital, as between the atoms. Most metals' empty p shells aren't projected on, so their neighbours' counts and shares take in part of that weight.", "The remaining notes are on the crystal's structure and ground state.", "r²SCAN can choose the wrong magnetic order, or give one to a crystal that really has none."], "caution": "The crystal's structure or ground state is in some doubt; see the notes after the results.", "structure": {"cell": {"a": 12.881, "b": 5.748, "c": 7.482, "beta": 108.1}, "sites": [["Ag", "2a", 0, 0, 0], ["Ag", "4i", 0.2907, 0, 0.1135], ["Ag", "4i", 0.2994, 0, 0.6808], ["Al", "4h", 0, 0.2493, 0.5], ["F", "4i", 0.0054, 0, 0.66], ["F", "4i", 0.495, 0, 0.3368], ["F", "8j", 0.132, 0.2405, 0.0616], ["F", "8j", 0.1426, 0.2568, 0.5642]], "relaxed_in": "r²SCAN", "starting_structure": "a calculated one from the Alexandria database"}, "values": {"filled_shells": {"Ag 4d": {"electrons_per_atom": 9.8, "centre_eV": -1.29, "lower_mark_eV": -3.7, "upper_mark_eV": -0.5}, "Al 3p": {"electrons_per_atom": 0.5, "centre_eV": -6.39, "lower_mark_eV": -7.2, "upper_mark_eV": -4.0}, "F 2p": {"electrons_per_atom": 5.7, "centre_eV": -4.69, "lower_mark_eV": -6.9, "upper_mark_eV": -2.5}}, "shares_within_0.3_eV_of_the_valence_band_top_percent": {"Ag 4d": 73, "F 2p": 26, "the rest": 1}, "shares_within_0.3_eV_of_the_conduction_band_bottom_percent": {"Ag 4d": 61, "F 2p": 35, "the rest": 3}, "shares_of_the_highest_filled_state_percent": {"Ag 4d": 63, "F 2p": 35, "the rest": 1}, "shares_of_the_lowest_empty_state_percent": {"Ag 4d": 62, "F 2p": 34, "the rest": 4}}, "ground_state": {"method": "r²SCAN", "program": "our DFT code", "energy_above_hull_meV_per_atom": 66, "magnetic_order": "antiferromagnetic"}, "notes_on_the_results": {"notes": ["The remaining notes are on the crystal's structure and ground state.", "Without a U, the gap in r²SCAN of a compound with moments on an open d shell can be several times too narrow."]}, "run_times": {"this_property": ["Our DFT code, r²SCAN single point with density of states (38 atoms, 80 k-points, 441-point k-mesh for the density of states, spin-polarised): 4.5 min on 16 vCPUs (AMD EPYC)."]}}